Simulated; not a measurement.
{"formula": "CaLa7Mn8O24", "space_group": "Pm", "property": "Bader charges", "method": {"name": "r²SCAN+U (U = 1.7 eV on Mn), with Bader's analysis of the density", "program": "our DFT code", "known_error": "In our tests on over 100 crystals, our DFT code's and VASP's mean charges of an element differed by 0.01 e in the median, and by about 0.3 e at most, in perchlorates, where our DFT code's match a calculation with all the electrons."}, "notes": ["A Bader charge is not an oxidation state: in a salt it's usually smaller, and in an alloy it also counts how the atoms share the space.", "Our own script averages the atoms' charges, and gives any maximum of the density on a bond between two like atoms of a non-metal or metalloid to those atoms.", "Electrons between the atoms, as in an electride, count as an atom's unless the density has a maximum there.", "The remaining notes are on the crystal's structure and ground state.", "r²SCAN+U can choose the wrong magnetic order, or give one to a crystal that really has none."], "caution": "The crystal's structure or ground state is in some doubt; see the notes after the results.", "structure": {"cell": {"a": 7.8, "b": 7.803, "c": 7.823, "beta": 89.96}, "sites": [["Ca", "1a", -0.0044, 0, 0.0013], ["La", "1a", -0.003, 0, 0.5142], ["La", "1a", 0.4913, 0, 0.51], ["La", "1a", 0.5005, 0, 0.0139], ["La", "1b", 0.4667, 0.5, 0.0324], ["La", "1b", 0.4733, 0.5, 0.5376], ["La", "1b", 0.9687, 0.5, 0.5361], ["La", "1b", 0.9731, 0.5, 0.0407], ["Mn", "2c", 0.2305, 0.2476, 0.2717], ["Mn", "2c", 0.2319, 0.2482, 0.7754], ["Mn", "2c", 0.7339, 0.2484, 0.2727], ["Mn", "2c", 0.7353, 0.2484, 0.7763], ["O", "1a", 0.1883, 0, 0.2425], ["O", "1a", 0.2619, 0, 0.8114], ["O", "1a", 0.6954, 0, 0.7418], ["O", "1a", 0.7561, 0, 0.3209], ["O", "1b", 0.2078, 0.5, 0.7361], ["O", "1b", 0.2716, 0.5, 0.303], ["O", "1b", 0.7031, 0.5, 0.2333], ["O", "1b", 0.7692, 0.5, 0.8062], ["O", "2c", 0.2087, 0.2896, 0.0259], ["O", "2c", 0.2586, 0.2137, 0.5212], ["O", "2c", 0.4832, 0.2831, 0.8008], ["O", "2c", 0.4831, 0.2134, 0.247], ["O", "2c", 0.706, 0.2882, 0.5244], ["O", "2c", 0.7625, 0.2097, 0.0248], ["O", "2c", 0.9815, 0.2894, 0.3032], ["O", "2c", 0.9837, 0.2178, 0.7441]], "relaxed_in": "r²SCAN+U (U = 1.7 eV on Mn)", "starting_structure": "a guess, made by putting other elements into another crystal's structure, and relaxing or resizing it with learned potentials"}, "values": {"mean_charges_e": {"Ca": 1.63, "La": 2.15, "Mn": 1.82, "O": -1.3}, "mean_basin_volumes_Å3": {"Ca": 12.1, "La": 17.3, "Mn": 7.3, "O": 11.9}}, "ground_state": {"method": "r²SCAN+U", "program": "our DFT code", "energy_above_hull_meV_per_atom": 0, "magnetic_order": "ferromagnetic", "kind_of_order_is_decided_in_this_method": false}, "notes_on_the_results": {"notes": ["The remaining notes are on the crystal's structure and ground state.", "The crystal comes out as a metal with its U, which suits insulators: a U favours moments, and an order of charges or orbitals that would open a gap can be missed."]}, "run_times": {"this_property": ["Our DFT code, r²SCAN+U single point with Bader charges (40 atoms, 200 k-points, spin-polarised): 7.6 min on 16 vCPUs (AMD EPYC)."]}}